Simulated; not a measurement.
{"formula": "Ba3In2PuO9", "space_group": "P-3m1", "property": "electric field gradients and quadrupole couplings", "method": {"name": "r²SCAN+U (U = 1 eV on Pu)", "program": "dft", "known_error": "In our tests on 74 crystals, none a known magnet or with a U, 83 quadrupole couplings lay typically 10% from the measured ones, but small ones can be far off, and in four salts with nearly degenerate d orbitals Fe's Mössbauer splittings were mostly 1.6 to 3 times too large."}, "notes": ["The gradients are for atoms at rest. Vzz is the tensor's principal value of largest size. A coupling is the size of eQVzz/h, for the isotope's tabulated quadrupole moment Q (Stone, IAEA, INDC(NDS)-0833, 2021). A site's number counts its element's sites in the structure's order.", "Spin–orbit coupling is left out, which can move the gradients at and beside In and Pu. In our tests it moved some heavy elements' by next to nothing, and Bi's in Bi₂Se₃ by over half.", "The gradients are those of the magnetic state, whose order, uneven filling of the orbitals or slight distortion can give a site a gradient or an asymmetry that the structure's symmetry forbids. Where it makes a site's atoms differ, the largest is given. An NQR line leaves out the hyperfine field of that order, which would split it.", "The remaining notes are on the crystal's structure and ground state.", "With spin–orbit coupling a gap in r²SCAN+U is usually too narrow, so it needn't be nearer the real one than the gap without.", "r²SCAN+U can choose the wrong magnetic order, or give one to a crystal that really has none."], "caution": "The crystal's structure or ground state is in some doubt; see the notes after the results.", "values": {"sites": {"Ba1": {"Vzz_1e21_V_per_m2": 4.8, "asymmetry": 0.0, "isotope": "137Ba", "quadrupole_coupling_size_MHz": 27.4, "highest_NQR_line_MHz": 13.7}, "Ba2": {"Vzz_1e21_V_per_m2": -1.61, "asymmetry": 0.01, "isotope": "137Ba", "quadrupole_coupling_size_MHz": 9.17, "highest_NQR_line_MHz": 4.59}, "In": {"Vzz_1e21_V_per_m2": 1.72, "asymmetry": 0.03, "Vzz_axis": "along c", "isotope": "115In", "quadrupole_coupling_size_MHz": 32.1, "highest_NQR_line_MHz": 5.35}, "Pu": {"Vzz_1e21_V_per_m2": null}, "O1": {"Vzz_1e21_V_per_m2": 7.51, "asymmetry": 0.02, "isotope": "17O", "quadrupole_coupling_size_MHz": 4.65, "highest_NQR_line_MHz": 1.39}, "O2": {"Vzz_1e21_V_per_m2": 5.75, "asymmetry": 0.31, "isotope": "17O", "quadrupole_coupling_size_MHz": 3.56, "highest_NQR_line_MHz": 1.05}}}, "structure": {"cell": {"a": 5.991, "c": 7.393}, "sites": [["Ba", "1a", 0, 0, 0], ["Ba", "2d", "1/3", "2/3", 0.3061], ["In", "2d", "1/3", "2/3", 0.8392], ["Pu", "1b", 0, 0, 0.5], ["O", "3e", 0.5, 0, 0], ["O", "6i", 0.1619, 0.8381, 0.6619]], "relaxed_in": "r²SCAN+U (U = 1 eV on Pu)", "starting_structure": "a calculated one from the Alexandria database"}, "ground_state": {"method": "r²SCAN+U", "program": "dft", "energy_above_hull_meV_per_atom": 0, "magnetic_order": "antiferromagnetic"}, "notes_on_the_results": {"notes": ["In 10²¹ V/m², Vzz comes out as +11.6 (asymmetry 0.03) at Pu. That isn't given as a value, since the f shell may be partly filled, and this calculation can't be relied on for which of its orbitals are filled.", "By Löwdin's projections, In's p orbital along the axis of Vzz holds 0.41 electrons, and the two across it 0.42 each on average. These counts move charge from anions to cations, so they compare only between sites with like neighbours, and to about 0.03 electron. In our tests an imbalance of under 0.2 electron followed the gradient poorly.", "The remaining notes are on the crystal's structure and ground state.", "The ground state's moments on plutonium are the spins alone, without the orbital moments that spin–orbit coupling brings. The real moments on plutonium, and their order, may be quite different, or they may vanish.", "The electrons with a U may settle in several states, and this is the lowest that a search found in this cell."]}, "run_times": {"this_property": ["r²SCAN+U single point with electric field gradients (30 atoms, 120 k-points, spin-polarised): 1.8 min on 16 vCPUs (Intel Xeon).", "r²SCAN+U single point (30 atoms, 120 k-points, spin-polarised): 48 s on 16 vCPUs (AMD EPYC).", "Together these used 41 vCPU-minutes."]}}